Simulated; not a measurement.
{"formula": "Ca6PtAg", "space_group": "Amm2", "property": "optical response and colour of a metal", "method": {"name": "r²SCAN", "program": "dft", "known_error": "In our tests on 21 metals, its reflectance near 633 nm missed the measured one by 4 percentage points in the median, but by 19 to 28 in copper, TiN and AuAl₂, and in an earlier test by 38 in VN."}, "notes": ["The spectrum is that of independent particles, without local fields or spin–orbit coupling. The free electrons' damping isn't calculated, but taken as 0.1 eV. The transitions between bands are smeared by 0.1 eV, and their lifetimes, which would smooth peaks and dips, are left out.", "A reflectance is a flat surface's at normal incidence, and the colour is that of its mirror reflection in daylight. They and ε are means over polarisations. The film is free-standing and has that mean ε, and the sunlight is AM1.5G. The sphere is far smaller than the wavelength, and a value for a range is a mean over photon energy.", "The lowest plasmon is taken as the first energy at which ε₁ rises through zero with an ε₂ under 2, or under 5 if that zero is sharp. The strongest peak of energy loss can lie far higher. Over 8 eV ε₁ often grazes zero, so the plasmon can be many eV wide, and another zero could have counted. Its energy hasn't been tested against measurement."], "values": {"unscreened_plasma_energy_of_free_electrons_eV": 3.15, "least_unscreened_plasma_energy_over_polarisations_eV": 2.86, "polarisation_of_plasmon_and_onset": "along c", "lowest_plasmon_eV": 9.16, "interband_onset_eV": null, "reflectance_percent": {"450 nm": 57, "550 nm": 69, "633 nm": 72, "650 nm": 72}, "permittivity_at_633_nm": {"ε1": -9.2, "ε2": 6.6}, "interband_ε2": {"0.5 eV": 73, "0.75 eV": 49, "1 eV": 29, "1.25 eV": 16, "1.5 eV": 11, "2 eV": 6.1, "3 eV": 2.6, "5 eV": 3.2}, "plasmonic_quality_−ε1/ε2_at_633_nm": 1.4, "colour_CIELAB": {"L*": 86, "a*": -2, "b*": 11, "C*": 11}, "sunlight_absorbed_by_an_opaque_piece_percent": 30, "daylight_through_a_10_nm_film_percent": 56, "width_of_hyperbolic_range_eV": 0.0, "absorption_of_a_small_sphere_in_water_um2_per_um3": {"400 to 700 nm": 59, "700 to 1350 nm": 5.9}, "mean_interband_ε2_from_800_to_2500_nm": 32}, "structure": {"cell": {"a": 9.562, "b": 4.158, "c": 13.07}, "sites": [["Ca", "2a", 0, 0, 0], ["Ca", "2b", 0.5, 0, 0.1518], ["Ca", "4c", 0.1761, 0, 0.7327], ["Ca", "4c", 0.3043, 0, 0.4369], ["Pt", "2a", 0, 0, 0.3417], ["Ag", "2b", 0.5, 0, 0.8304]], "relaxed_in": "r²SCAN", "starting_structure": "a guess, made by putting other elements into another crystal's structure, and relaxing or resizing it with learned potentials"}, "ground_state": {"method": "r²SCAN", "program": "dft", "energy_above_hull_meV_per_atom": 12, "magnetic_order": "none"}, "notes_on_the_results": {"notes": ["The free electrons' plasma energy is 3.15 eV (2.9 along a, 3.1 along b and 3.5 along c). The plasmon is given for light polarised along c, where the crystal conducts best. That polarisation's ε₁ first rises through zero at 3.98 eV, but with an ε₂ of 2.5 that is too damped to count as a plasmon. With such a loss a zero counts only if its width is under a fifth of its energy, and this one's width is 2.25 eV. The lowest zero that is sharp, or has little loss, is the plasmon at 9.16 eV.", "Up to 8 eV, the mean ε₂ of the transitions between bands has a local peak of 3.5 at 5.6 eV. For light polarised along c, the ε₂ of the transitions between bands is already over 1 at 0.3 eV, the lowest energy that is looked at, so no onset is given. A clear window, in which it stays under 1 just above the plasmon, is looked for only where the plasmon lies under 5 eV.", "At 633 nm, depending on the polarisation, it reflects 74% along a, 67% along b and 75% along c, a contrast of 8 points.", "Between 0.5 and 5 eV, a small sphere of it in water absorbs with its most prominent peak at 2.80 eV, where its cross-section for each volume is 105 μm² per μm³ and ε is −3.6 + 2.4i for the polarisation that absorbs most. The sphere's plasmon needs ε₁ near −3.5 and a small ε₂.", "From 4.87 eV to 5.70 eV, ε₁ is negative for one polarisation and positive for another, and that is the widest of several such stretches. But to count as hyperbolic it has to be larger in size than ε₂ in both, and no such range is 0.05 eV wide. Within that stretch it comes nearest at 5.58 eV, where ε is −0.33 + 3.2i along a, 0.34 + 3.6i along b and 0.02 + 3.6i along c."]}, "run_times": {"this_property": ["r²SCAN single point with independent-particle optics (8 atoms, 288 k-points, 144-point k-mesh for the optics, 155 bands, k·p interpolation between the k-points): 2.5 min on 4 vCPUs (AMD EPYC)."]}}